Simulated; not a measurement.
{"material": "amorphous SiO₂/largely crystalline HfO₂ with an oxide layer of Pa", "family": "dipole layers between amorphous silica and largely crystalline hafnia", "design": {"dopant": "Pa", "codopant": null, "share": 50}, "added_cations_1e14_per_cm2": {"Pa": 7.26}, "method": "Learned potentials made this structure. NEP89 quenched the two films, and PET-MAD relaxed them, and then, with every mass set to 25 u, melted the middle of the stack at 5000 K, held it at 3200 K for 4.5 ps, cooled it to 1400 K in 9 ps and then to 100 K, and relaxed it. r²SCAN at 500 eV (PAW, Γ point, dipole correction) then relaxed it for up to 12 steps, towards 0.12 eV/Å. Atoms tagged 0 stayed where the potentials put them, and those tagged 2 moved as one body. The undoped stacks' and crystalline oxides' values were calculated beforehand in the DFT code, with the same PAW files. A threshold shift is the vacuum step of a blank, which is the same stack with a layer of HfO₂, less this stack's.", "check_against_measurements": "This method missed its check: for six elements, differences between mean shifts were 0.32 V off, where 0.25 was allowed and predicting no change gives 0.44. That supports a large change's direction, and not its size. The other quantities are unchecked. No measured shift was compared for Pa.", "limits": "There is no silicon channel, gate metal or fixed charge, and the layer was put at the interface by hand. The potentials have no explicit long-range electrostatics. PET-MAD's energies favour large dipoles more than r²SCAN's do, so it probably exaggerates differences between layers. The slab's free faces can set its gap. The melt's height is fixed by an assumed volume for each oxide, which the added thickness mostly repeats.", "note": "This is one small glass. Its step scatters from glass to glass by 0.6 to 1.2 V, depending on the layer, so only the mean of many is a prediction. A state's shares are as the DFT code divides it among the atoms, and another division would give other shares.", "zero_of_the_shifts": "The blank only adds HfO₂ to HfO₂, which should shift nothing, yet its vacuum step lies 0.26 ± 0.05 V from that of the stack with no layer, for an unknown cause. So the zero of these shifts is unsure by about that much, and those from the blank were mostly more negative than the measured ones.", "threshold_shift_of_all_cells_V": {"mean": -0.263, "standard_error": 0.056, "cells": 127, "mean_from_the_stack_with_no_layer": 0.001}, "r2SCAN": {"vacuum_step_hafnia_less_silica_eV": -0.952, "slab_gap_eV": 2.436, "highest_filled_state_shares": {"O": 0.95, "Si": 0.0, "Hf": 0.05, "Pa": 0.0}, "lowest_empty_state_shares": {"O": 0.11, "Si": 0.0, "Hf": 0.0, "Pa": 0.88}, "threshold_shift_V": -0.572, "largest_force_left_eV_per_angstrom": 0.092, "dopants": {"Pa": {"effective_coordination_number": 5.65, "oxygen_bond_angstrom": 2.193, "share_of_its_oxygens_on_Si": 0.29, "share_of_its_oxygens_on_Hf": 0.57}}, "Si_O_Si_bridges": 40, "oxygens_on_one_Si": 16, "O_O_bonds": 0}, "structure_from_the_learned_potentials": {"cell_angstrom": [10.5, 10.5, 30.0], "elements": "O Si Si O O O Si O O O O Si O Si Si O Si Si O O O Si Si O O O O O O O O O Si O O O Si Si O O O Si O O O O Si O Si O Si O O O O Si O O Si Si O O Si Si O O Si O Si O O O Hf O O Hf O O Hf O O O Hf Hf Hf O O Hf O O Hf O O Hf O O O Hf O O O O O O Hf Hf O O O O O O O O O O O Hf Hf O O O O O O Hf Hf O O Hf O O Hf Hf Hf O O O O Hf O Hf Hf Hf O O Pa O O Pa Pa O O O O O O Pa O O O Pa O O O Pa Pa Pa O O O O", "tags": "1101111001111010111110111011011110010100000000110000011001111100100100001221221122211221221112221111111221112112122212211121221222112222211112211111111111111111111111111111", "positions_angstrom": [[1.294, 2.443, 9.89], [1.637, 7.902, 9.539], [0.545, 3.571, 9.012], [8.851, 3.071, 16.545], [0.024, 4.679, 10.106], [0.321, 7.695, 16.699], [4.578, 2.293, 11.766], [4.433, 6.752, 5.425], [5.133, 9.379, 5.921], [8.418, 9.565, 10.619], [4.845, 5.509, 9.657], [9.953, 6.109, 10.584], [7.341, 0.399, 12.629], [8.955, 9.348, 7.062], [2.307, 7.659, 12.314], [5.259, 4.156, 5.481], [10.287, 6.879, 13.53], [7.125, 9.64, 11.62], [5.661, 3.379, 12.297], [4.909, 1.769, 10.26], [5.394, 7.927, 15.087], [8.358, 6.497, 8.315], [3.74, 8.103, 14.835], [0.394, 5.531, 14.263], [3.169, 3.096, 11.764], [4.256, 7.725, 7.862], [8.544, 6.403, 9.893], [8.248, 3.746, 12.575], [6.817, 6.023, 8.239], [0.399, 2.984, 12.384], [9.721, 6.215, 12.156], [6.929, 8.348, 12.505], [5.867, 0.654, 9.576], [9.848, 2.943, 8.038], [9.446, 10.3, 8.276], [0.922, 8.034, 13.192], [4.066, 5.213, 5.859], [0.55, 1.815, 11.23], [5.896, 3.523, 7.891], [5.955, 1.586, 5.966], [10.474, 4.151, 5.748], [6.244, 3.152, 6.346], [1.408, 8.662, 8.099], [2.59, 8.597, 5.858], [10.284, 9.016, 6.136], [8.441, 7.936, 7.636], [6.879, 4.337, 11.893], [9.665, 1.346, 10.553], [6.064, 0.06, 6.58], [7.864, 3.404, 6.159], [1.165, 8.214, 6.566], [2.559, 4.74, 5.412], [1.379, 4.453, 7.915], [7.404, 1.155, 9.386], [1.128, 0.557, 12.084], [1.242, 4.994, 6.363], [0.971, 6.608, 6.394], [2.451, 6.536, 9.307], [7.734, 0.721, 14.158], [8.786, 0.343, 9.672], [5.863, 9.909, 10.622], [6.973, 4.237, 10.262], [9.262, 3.897, 6.823], [3.867, 6.323, 8.652], [2.339, 8.505, 10.893], [5.434, 0.229, 8.079], [4.122, 8.143, 6.264], [0.213, 7.42, 10.051], [6.134, 4.733, 8.953], [9.126, 5.378, 7.465], [7.634, 10.082, 6.422], [3.843, 5.244, 7.458], [1.78, 6.142, 16.909], [5.482, 7.706, 22.772], [5.481, 10.429, 22.578], [2.914, 10.426, 17.091], [8.982, 7.705, 22.77], [7.234, 5.22, 24.533], [7.035, 7.113, 13.982], [7.144, 0.793, 18.005], [8.984, 10.429, 22.579], [0.231, 2.779, 24.583], [8.982, 3.927, 24.16], [9.04, 5.339, 20.202], [2.166, 0.329, 20.388], [3.731, 5.22, 24.533], [8.98, 2.455, 22.77], [8.845, 6.258, 16.942], [3.731, 8.028, 24.585], [7.231, 2.778, 24.588], [9.019, 1.217, 20.304], [9.489, 6.946, 18.864], [9.332, 1.141, 14.141], [8.983, 9.176, 24.162], [0.232, 8.028, 24.585], [0.232, 10.47, 24.536], [4.359, 0.752, 18.593], [1.913, 5.382, 20.366], [5.913, 9.02, 19.223], [2.461, 1.886, 14.054], [4.94, 0.302, 15.978], [2.269, 6.723, 18.774], [5.378, 3.135, 16.911], [0.231, 5.22, 24.533], [1.982, 3.926, 24.16], [3.868, 2.813, 18.396], [0.456, 4.279, 19.431], [7.226, 5.959, 20.879], [7.232, 10.469, 24.536], [3.755, 6.456, 20.951], [5.728, 3.291, 19.469], [8.983, 5.18, 22.576], [3.781, 1.36, 20.984], [1.982, 10.428, 22.578], [5.482, 5.18, 22.577], [5.482, 2.455, 22.773], [7.921, 5.054, 18.233], [5.482, 3.926, 24.16], [7.231, 6.591, 23.06], [2.962, 6.827, 15.498], [0.377, 1.168, 20.984], [1.628, 9.701, 18.714], [1.982, 2.454, 22.77], [8.507, 3.248, 19.987], [3.732, 2.779, 24.586], [3.731, 1.34, 23.061], [5.343, 0.107, 20.355], [7.232, 8.028, 24.587], [1.981, 5.18, 22.577], [1.982, 9.176, 24.161], [2.018, 1.854, 18.907], [2.426, 4.244, 17.389], [0.231, 6.59, 23.059], [5.483, 9.176, 24.162], [0.23, 1.34, 23.06], [1.981, 7.706, 22.769], [3.732, 10.47, 24.536], [9.733, 1.548, 18.418], [3.07, 1.902, 16.591], [4.112, 7.798, 19.234], [3.434, 4.091, 19.968], [7.231, 1.34, 23.062], [3.731, 6.591, 23.059], [5.356, 5.105, 20.404], [7.091, 1.032, 20.91], [5.271, 6.259, 18.847], [2.079, 4.129, 13.261], [8.028, 8.184, 17.083], [9.031, 7.53, 14.307], [10.044, 8.97, 18.124], [0.616, 2.937, 17.582], [2.863, 9.474, 15.222], [3.653, 9.321, 20.534], [0.877, 0.286, 16.344], [7.456, 10.026, 15.198], [4.021, 8.709, 17.441], [3.813, 4.118, 14.435], [6.299, 9.54, 17.01], [4.639, 1.236, 12.995], [7.892, 5.425, 15.296], [0.205, 6.313, 21.009], [9.084, 3.61, 14.479], [7.04, 2.124, 14.664], [9.149, 9.756, 19.675], [0.52, 2.945, 15.185], [7.332, 2.943, 18.05], [0.992, 0.542, 14.246], [4.676, 2.225, 14.947], [2.243, 6.037, 12.176], [6.637, 5.731, 12.668], [3.582, 8.073, 13.202], [0.001, 5.12, 16.836]]}, "structure_after_r2SCAN": {"cell_angstrom": [10.5, 10.5, 30.0], "elements": "O Si Si O O O Si O O O O Si O Si Si O Si Si O O O Si Si O O O O O O O O O Si O O O Si Si O O O Si O O O O Si O Si O Si O O O O Si O O Si Si O O Si Si O O Si O Si O O O Hf O O Hf O O Hf O O O Hf Hf Hf O O Hf O O Hf O O Hf O O O Hf O O O O O O Hf Hf O O O O O O O O O O O Hf Hf O O O O O O Hf Hf O O Hf O O Hf Hf Hf O O O O Hf O Hf Hf Hf O O Pa O O Pa Pa O O O O O O Pa O O O Pa O O O Pa Pa Pa O O O O", "tags": "1101111001111010111110111011011110010100000000110000011001111100100100001221221122211221221112221111111221112112122212211121221222112222211112211111111111111111111111111111", "positions_angstrom": [[1.331, 2.44, 9.852], [1.645, 7.894, 9.52], [0.545, 3.571, 9.012], [9.05, 2.975, 16.385], [0.019, 4.667, 10.112], [0.467, 7.601, 16.537], [4.645, 2.178, 11.706], [4.433, 6.752, 5.425], [5.133, 9.379, 5.921], [8.554, 9.524, 10.608], [4.848, 5.511, 9.657], [9.956, 6.107, 10.576], [7.405, 0.281, 12.599], [8.955, 9.348, 7.062], [2.396, 7.644, 12.244], [5.259, 4.156, 5.481], [10.406, 6.819, 13.507], [7.249, 9.522, 11.582], [5.781, 3.193, 12.287], [4.942, 1.647, 10.22], [5.536, 7.905, 14.95], [8.358, 6.497, 8.315], [3.879, 8.102, 14.716], [0.568, 5.459, 14.156], [3.298, 3.09, 11.657], [4.256, 7.725, 7.862], [8.545, 6.404, 9.898], [8.323, 3.722, 12.493], [6.817, 6.023, 8.239], [0.499, 2.974, 12.356], [9.736, 6.211, 12.157], [7.176, 8.204, 12.451], [5.924, 0.547, 9.574], [9.848, 2.943, 8.038], [9.446, 10.3, 8.276], [1.016, 7.99, 13.148], [4.066, 5.213, 5.859], [0.611, 1.807, 11.191], [5.896, 3.523, 7.891], [5.955, 1.586, 5.966], [10.474, 4.151, 5.748], [6.244, 3.152, 6.346], [1.408, 8.662, 8.099], [2.59, 8.597, 5.858], [10.284, 9.016, 6.136], [8.441, 7.936, 7.636], [6.913, 4.253, 11.859], [9.705, 1.352, 10.559], [6.064, 0.06, 6.58], [7.864, 3.404, 6.159], [1.165, 8.214, 6.566], [2.559, 4.74, 5.412], [1.379, 4.453, 7.915], [7.439, 1.107, 9.418], [1.246, 0.554, 12.008], [1.242, 4.994, 6.363], [0.971, 6.608, 6.394], [2.44, 6.519, 9.286], [7.914, 0.652, 14.079], [8.838, 0.33, 9.681], [5.978, 9.769, 10.585], [6.975, 4.2, 10.236], [9.262, 3.897, 6.823], [3.867, 6.323, 8.652], [2.379, 8.514, 10.846], [5.434, 0.229, 8.079], [4.122, 8.143, 6.264], [0.234, 7.411, 10.067], [6.134, 4.733, 8.953], [9.126, 5.378, 7.465], [7.634, 10.082, 6.422], [3.843, 5.244, 7.458], [1.935, 6.031, 16.738], [5.635, 7.67, 22.563], [5.633, 10.393, 22.369], [3.099, 10.421, 16.994], [9.134, 7.669, 22.561], [7.386, 5.184, 24.324], [7.13, 6.972, 13.926], [7.289, 0.726, 17.915], [9.137, 10.393, 22.37], [0.384, 2.743, 24.374], [9.134, 3.891, 23.951], [9.192, 5.261, 19.99], [2.318, 0.26, 20.222], [3.883, 5.184, 24.324], [9.132, 2.419, 22.561], [9.029, 6.219, 16.706], [3.883, 7.992, 24.376], [7.384, 2.742, 24.379], [9.182, 1.103, 20.12], [9.677, 6.883, 18.652], [9.505, 1.087, 13.979], [9.136, 9.14, 23.953], [0.385, 7.992, 24.376], [0.385, 10.434, 24.326], [4.57, 0.694, 18.388], [2.06, 5.312, 20.179], [6.056, 8.943, 19.087], [2.641, 1.916, 13.916], [5.17, 0.266, 15.793], [2.415, 6.658, 18.569], [5.561, 3.074, 16.748], [0.383, 5.184, 24.324], [2.135, 3.89, 23.95], [4.048, 2.781, 18.233], [0.634, 4.178, 19.231], [7.387, 5.903, 20.652], [7.384, 10.433, 24.326], [3.897, 6.419, 20.742], [5.886, 3.259, 19.277], [9.136, 5.144, 22.366], [3.925, 1.315, 20.761], [2.135, 10.392, 22.369], [5.635, 5.144, 22.368], [5.635, 2.419, 22.564], [8.126, 4.988, 18.026], [5.635, 3.89, 23.951], [7.384, 6.555, 22.85], [3.107, 6.822, 15.368], [0.54, 1.142, 20.779], [1.814, 9.59, 18.552], [2.135, 2.418, 22.561], [8.647, 3.171, 19.763], [3.884, 2.743, 24.377], [3.884, 1.304, 22.852], [5.514, 0.06, 20.179], [7.385, 7.992, 24.378], [2.133, 5.144, 22.368], [2.135, 9.14, 23.952], [2.222, 1.716, 18.644], [2.598, 4.158, 17.238], [0.383, 6.554, 22.85], [5.635, 9.14, 23.953], [0.383, 1.304, 22.851], [2.134, 7.67, 22.56], [3.884, 10.434, 24.327], [9.907, 1.444, 18.25], [3.282, 1.866, 16.378], [4.236, 7.753, 19.064], [3.596, 4.039, 19.793], [7.383, 1.304, 22.852], [3.884, 6.555, 22.85], [5.511, 5.07, 20.209], [7.25, 0.996, 20.722], [5.397, 6.212, 18.646], [2.258, 4.121, 13.156], [8.134, 8.086, 16.945], [9.166, 7.369, 14.392], [10.24, 8.868, 17.984], [0.767, 2.832, 17.394], [3.012, 9.488, 15.085], [3.811, 9.28, 20.364], [1.067, 0.316, 16.224], [7.704, 9.989, 15.162], [4.225, 8.693, 17.258], [3.956, 4.09, 14.314], [6.448, 9.49, 16.905], [4.702, 1.098, 12.908], [8.015, 5.257, 15.123], [0.353, 6.239, 20.791], [9.247, 3.504, 14.34], [7.232, 2.07, 14.558], [9.357, 9.634, 19.546], [0.693, 2.844, 15.052], [7.494, 2.893, 17.877], [1.205, 0.551, 14.154], [4.849, 2.168, 14.811], [2.352, 6.026, 12.096], [6.574, 5.623, 12.642], [3.698, 8.068, 13.087], [0.162, 5.011, 16.676]]}, "run_times": ["melt and quench of 2 cells with the learned potential PET-MAD, 64 runs (172 atoms): 2,159 to 5,336 s each on 4 vCPUs (AMD EPYC, Intel Xeon).", "r²SCAN relaxation, 128 runs (172 atoms): 265 to 5,356 s each on 16 vCPUs (AMD EPYC, Intel Xeon).", "HSE06 single point, 4 runs (172 atoms): 489 to 1,378 s each on 16 vCPUs (AMD EPYC, Intel Xeon)."]}